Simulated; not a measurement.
{"formula": "Ba2CuMo2F14", "space_group": "C2/c", "property": "magnetic ground state among collinear orders", "method": {"name": "r²SCAN+U (U = 2.7 eV on Mo)", "program": "dft", "known_error": "On oxides and halides with a U in our tests, it told rightly whether a magnet has a net moment or is an antiferromagnet in 158 of 184, missed measured ordered moments by 0.3 μB on average, and gave an order to 10 of 11 that really have none. Its competing phases and elements may have used any of our builds. Put on one zero, their energies agreed within 0.13 meV per atom in nine of ten, but about one magnetic run in fifty ended in another state."}, "notes": ["The moments are spins alone, and a site's is that within a sphere whose radius is about 0.4 of its atom's shortest bond. That holds only a third to three quarters of a 4d or 5d ion's spin.", "A label such as F2 counts that element's sites, in the structure's order.", "The gap in r²SCAN+U may be too narrow, but a U on Mo or W can also open a gap in a crystal that is really a metal."], "caution": "Some of these results are doubtful; see the notes after them.", "values": {"magnetic_order": "ferrimagnetic", "kind_of_order_is_decided_in_this_method": false, "net_moment_μB_per_formula_unit": 3.0, "magnetisation_T": 0.12, "site_moments_μB": {"Cu": -0.73, "Mo": 1.05, "F2": -0.06, "F6": 0.04}, "list_of_orders": [{"order": "the ground state's order (spins opposed in all of the Cu–Mo pairs at 3.65 Å, all at 3.85 Å, none of the Mo–Mo pairs at 4.96 Å and all of the Cu–Mo pairs at 5.64 Å)", "energy_meV_per_magnetic_atom": -14.8}, {"order": "spins opposed in all of the Cu–Mo pairs at 3.65 Å, all at 3.85 Å, none of the Mo–Mo pairs at 4.96 Å and none of the Cu–Mo pairs at 5.64 Å", "energy_meV_per_magnetic_atom": -14.8}, {"order": "spins opposed in all of the Cu–Mo pairs at 3.65 Å, all at 3.85 Å, all of the Mo–Mo pairs at 4.96 Å and all of the Cu–Mo pairs at 5.64 Å", "energy_meV_per_magnetic_atom": -14.8}, {"order": "parallel spins", "energy_meV_per_magnetic_atom": 0}]}, "structure": {"cell": {"a": 14.283, "b": 5.253, "c": 15.427, "beta": 93.82}, "sites": [["Ba", "8f", 0.1823, 0.4318, 0.1236], ["Cu", "4a", 0, 0, 0], ["Mo", "8f", 0.1198, 0.4707, 0.374], ["F", "8f", 0.0061, 0.4337, 0.6591], ["F", "8f", 0.0614, 0.0752, 0.1044], ["F", "8f", 0.077, 0.3094, 0.486], ["F", "8f", 0.1365, 0.1732, 0.3062], ["F", "8f", 0.1415, 0.2252, 0.948], ["F", "8f", 0.1808, 0.3451, 0.7783], ["F", "8f", 0.2502, 0.0929, 0.5791]], "relaxed_in": "r²SCAN+U (U = 2.7 eV on Mo)", "starting_structure": "a calculated one from the Materials Project"}, "ground_state": {"method": "r²SCAN+U", "program": "dft", "energy_above_hull_meV_per_atom": 49}, "notes_on_the_results": {"notes": ["By their coarse meshes of k-points, the list's energies can be several meV off.", "The magnetic order is undecided, since the lowest states are too close to rank with confidence. One of them has opposed spins and no net moment, and the values are for another. Spins are opposed in all of the Cu–Mo pairs at 3.64 Å and in all at 3.86 Å.", "This is the lowest state found from 20 collinear starts. The list's distances and energies, per Cu or Mo atom, are from rougher runs with fewer k-points, on the structure relaxed from parallel spins. With the two compared states relaxed and with the full k-points, this state lies 15.3 meV per Cu or Mo atom below parallel spins. The list leaves out further states, from −14.7 up.", "The electrons with a U may settle in several states, and this is the lowest that a search found in this cell."]}}